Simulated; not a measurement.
{"formula": "Ba2Sc2Mg15", "space_group": "R-3m", "property": "orbital make-up of the electronic states", "method": {"name": "r²SCAN, with Löwdin's projections of the states", "program": "our DFT code", "known_error": "In our tests on 61 crystals, our DFT code and VASP agreed within 0.05 eV on a centre and 1 point on a share nine times in ten, but another choice of orbitals often changes a share by 10 to 60% of itself, and typically moves a centre by 0.1 eV, or by 0.3 for an early metal's d and 0.7 for a metal's p."}, "notes": ["Our DFT code projects the states on free atoms' orbitals, made orthogonal by Löwdin's method, and our own script averages over energy, so counts and shares are approximate.", "A shell's centre is the mean energy of the middle 80% of its filled states, over all its element's atoms, and its marks are the means around their 10% and 90% points. Its count includes its share of the bonds, so a formally empty shell has one too.", "Energies are from the Fermi level, and states are counted down to −17 eV. A shell may have gaps between its marks, so its centre is a mean and needn't be a level. Weight in a distant band can pull a mark far out, and the centre too.", "Densities of states are of both spins, and are converged to about 5%, except beside narrow peaks and in dips. Those at the Fermi level are averaged over about 0.1 eV, so beside a steep edge they take in its tail.", "The empty d shell of Ba is projected on for the shares, and not for the counts.", "The d shells of Ba and Sc are wide enough to take in part of the neighbours' states, so their weight in the filled states and at the Fermi level can be too high.", "These states are calculated without spin–orbit coupling, which would split Ba 5p.", "The remaining notes are on the crystal's structure and ground state.", "r²SCAN can give a metal moments that are too large, or that the real one lacks, and can choose the wrong order."], "caution": "Some of these results are doubtful; see the notes after them.", "structure": {"cell": {"a": 10.71, "c": 15.515}, "sites": [["Ba", "6c", 0, 0, 0.3393], ["Sc", "6c", 0, 0, 0.0966], ["Mg", "9d", 0.5, 0, 0.5], ["Mg", "18f", 0.2865, 0, 0], ["Mg", "18h", 0.1652, 0.8348, 0.1821]], "relaxed_in": "r²SCAN", "starting_structure": "a calculated one from the Alexandria database"}, "values": {"filled_shells": {"Ba 5p": {"electrons_per_atom": 6.0, "centre_eV": -13.86, "lower_mark_eV": -13.9, "upper_mark_eV": -13.8}, "Sc 3d": {"electrons_per_atom": 2.1, "centre_eV": -0.92, "lower_mark_eV": -2.9, "upper_mark_eV": -0.1}}, "states_at_the_fermi_level_per_eV_per_atom": 0.63, "mean_states_per_eV_per_atom_in_ranges_from_the_fermi_level": {"−1.5 to 0 eV": 0.57, "−0.3 to 0 eV": 0.64, "0 to 0.3 eV": 0.68, "0 to 1.5 eV": 0.63}, "shares_at_the_fermi_level_percent": {"Sc 3d": 27, "Ba 5d": 19, "the rest": 54}, "states_at_the_fermi_level_per_eV_per_atom_of_its_element": {"Ba 5d": 1.15, "Sc 3d": 1.62}}, "ground_state": {"method": "r²SCAN", "program": "our DFT code", "energy_above_hull_meV_per_atom": 27, "magnetic_order": "ferromagnetic", "kind_of_order_is_decided_in_this_method": false}, "notes_on_the_results": {"notes": ["Within 1.5 eV of the Fermi level the density of states, per eV and atom and averaged over about 0.1 eV, is highest (0.75) at −0.35 eV. Within 1.5 eV of the Fermi level it is lowest (0.42) at −1.45 eV.", "The rest of the states lies in shells that aren't named, such as most elements' outer s, or in no orbital, as between the atoms. At the Fermi level it is so large that the named shells are a poor description. Most metals' empty p shells aren't projected on, so their neighbours' counts and shares take in part of that weight.", "The remaining notes are on the crystal's structure and ground state.", "The magnetic order is undecided, since the lowest states are too close to rank with confidence."]}, "run_times": {"this_property": ["Our DFT code, r²SCAN single point with density of states, 4 runs (19 atoms, 9×9×9 k-mesh for the density of states, spin-polarised): from 78 s (5×5×5 k-mesh) to 2.0 min (7×7×7 k-mesh) on 16 vCPUs (AMD EPYC), summing to 6.6 min.", "Of these, the runs added for the analysis of the shells (methods run: r²SCAN) used 54 vCPU-minutes.", "Of these, the runs added for the analysis of the Fermi level (methods run: r²SCAN) used 52 vCPU-minutes.", "A calculation may also rest on runs that weren't added for it."]}}